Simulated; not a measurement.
{"formula": "BaMg2Ge2", "space_group": "I4/mmm", "property": "Bader charges", "method": {"name": "r²SCAN, with Bader's analysis of the density", "program": "our DFT code", "known_error": "In our tests on over 100 crystals, our DFT code's and VASP's mean charges of an element differed by 0.01 e in the median, and by about 0.3 e at most, in perchlorates, where our DFT code's match a calculation with all the electrons."}, "notes": ["A Bader charge is not an oxidation state: in a salt it's usually smaller, and in an alloy it also counts how the atoms share the space.", "Our own script averages the atoms' charges, and gives any maximum of the density on a bond between two like atoms of a non-metal or metalloid to those atoms.", "Electrons between the atoms, as in an electride, count as an atom's unless the density has a maximum there."], "caution": "The crystal's structure or ground state is in some doubt; see the notes after the results.", "structure": {"cell": {"a": 4.667, "c": 11.348}, "sites": [["Ba", "2a", 0, 0, 0], ["Mg", "4d", 0, 0.5, 0.25], ["Ge", "4e", 0, 0, 0.3839]], "relaxed_in": "r²SCAN", "starting_structure": "a measured one from the Crystallography Open Database"}, "values": {"mean_charges_e": {"Ba": 1.22, "Mg": 1.48, "Ge": -2.09}, "mean_basin_volumes_Å3": {"Ba": 28.0, "Mg": 7.7, "Ge": 40.1}}, "ground_state": {"method": "r²SCAN", "program": "our DFT code", "energy_above_hull_meV_per_atom": 0, "magnetic_order": "none"}, "notes_on_the_results": {"notes": ["The remaining notes are on the crystal's structure and ground state.", "Learned potentials relaxed some other structures of this formula and put them higher, and DFT didn't calculate them, so one may still be lower."]}, "run_times": {"this_property": ["Our DFT code, r²SCAN single point with Bader charges (5 atoms, 864 k-points): 15 s on 4 vCPUs (Intel Xeon)."]}}